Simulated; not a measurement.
{"fragment": "Al(CH3)3F", "formula": "AlC3H9F", "covered_by": "C*, 12 in the cell, or 8.6 a nm²", "face": "Al₃Ta(110)", "about": "Part of a network of reactions for the thermal atomic layer deposition of Al3Ta on itself. The slab was cut from the crystal at rev-vdW-DF2's lattice (a = 3.846, c = 8.550 Å), and is 8.1 Å thick, with its lowest 57% of atoms held and Al outermost. In rev-vdW-DF2 it had the lowest surface energy of 23 endings of 9 low-index faces that aren't polar, each in its smallest cell, at chemical potentials midway between those of the film's equilibria with its two neighbouring solids. In rev-vdW-DF2's tests of this slab with Cl, CO and an adatom, a finer k-mesh than the energies' moved an energy of adsorption by up to 0.01 eV (0.7%), a wider cell (where the site was the same) by 0.01 eV (0.6%), and more held layers by 0.04 eV (2.3%), where the percentages are of those energies' mean size.", "method": "Plane-wave PAW DFT in our DFT code. rev-vdW-DF2 made the structures and vibrations, from starts that learned potentials proposed, and r²SCAN+rVV10, optB88-vdW and RPBE are single points on those structures. optB88-vdW is close kin to rev-vdW-DF2, so their agreement shows little. RPBE has no dispersion, so it binds large fragments too weakly, to the slab and to each other. A star marks what is adsorbed. Energies are electronic, with no zero-point energy unless they say so. PET-MAD ran with D3 dispersion. The slab is Al66Ta18, with its lowest 48 atoms held, in a cell of 1.40 nm² by 27.5 Å, with a dipole correction. Its k-mesh is 2×2 shifted for structures and 3×3 for energies, which are extrapolated from a Gaussian smearing of 0.2 eV. Each energy had a search for lower electronic states. rev-vdW-DF2's also tested for a magnet, and the other methods have spin only where it found one. In a bond or a structure the slab's atoms are marked (s) and the layer's (l), and z is from the slab's highest atom under the layer alone. Atoms count as bonded within 1.22 times the sum of their covalent radii plus 0.1 Å, and hollows of different stacking aren't told apart. Wavenumbers are with the slab held still, so by the reduced mass the stretch of a bond to one of its atoms is too low, by up to about half where that atom is much the lighter. The layer is held still too, so the stretch of a heavy atom's bond to one of its light atoms can be several times too low. The layer's copies are spectators, and whatever the equation names is added to them. Every structure has that same count, which stay whole on the slab but are arranged anew, and its energy is taken against the layer alone, as its own search arranged it, which needn't be the lowest way. What is added can squeeze the spectators into the rest of a small cell, which can cost more than on a wide face at this coverage. Only a metal atom that is added, bare or in a complex, may bond to spectators, and not if one of its ligands is their like. Any other bond to one counts as another species, and so as another step. Whether such a layer would form, or last at a process's temperature, isn't tested here.", "the_layer_alone_in_rev-vdW-DF2": {"copies_by_their_bonds": {"C to 4 Al and 1 Ta": 6, "C to 3 Al and 1 Ta": 3, "C to 4 Al and 2 Ta": 1, "C to 5 Al and 2 Ta": 1, "C to 5 Al and 1 Ta": 1}, "copies_under_a_slab_atom": 8, "it_rebuilds_the_face": "It moves atoms of the slab by up to about 1.7 Å."}, "known_errors": ["Against 9 binding energies of H, O and small molecules on Ru, Rh and Ir, derived from measurements, the mean absolute error was 0.33 eV (29% of the mean size) in rev-vdW-DF2, 0.49 (43%) in r²SCAN+rVV10, 0.33 (29%) in optB88-vdW and 0.29 (25%) in RPBE. In rev-vdW-DF2, all of them were too strong. RPBE's error is mostly that of NH₃ and two alkanes, which it binds too weakly or not at all. In rev-vdW-DF2, 7 differences between them of over 0.2 eV (0.61 on average) were 25% off, and 100% had the right sign. So rev-vdW-DF2 missed our pass mark (0.2 eV and 25%, with differences under 50% off and 85% right in sign). Trends between faces are barely tested. No measured case had a halogen, a precursor or a large ligand, or was on Mo or a compound.", "In all 26 whole reactions that were checked against tabulated enthalpies (of metal halides, carbonyls and RuO₄), all four methods put the way from the gaseous precursor to the film too far uphill, by a mean 1.6 to 1.9 eV a molecule (47% to 57% of the mean size). Their spread doesn't show this error, and how it's shared among the steps is unknown.", "That check is of clean faces. Among spectators only two values were checked, water's binding among O on Ru and CO's barrier to burning among O on Rh (with 0.44 of a layer, against the measured 0.5), and the mean absolute error was 0.18 eV (20% of the mean size) in rev-vdW-DF2, 0.33 (37%) in r²SCAN+rVV10, 0.18 (21%) in optB88-vdW and 0.27 (30%) in RPBE. These are too few for a pass.", "A lower arrangement may exist. A fragment that is no step's reactant has seldom had such a start.", "Of 161 random states and tops on covered faces, a search twice as long from another seed found one lower by over 0.1 eV for 29 (18%), by 1.12 eV at most, and only a higher one for 25. It found one for 1 of the 2 that had none.", "In 14 random cases with no spin in the narrower cells, VASP's r²SCAN+rVV10 gave the saddles' heights over their two ends within 0.008 eV of this program's on average (1.0% of their mean size), and 0.04 eV at worst."], "search": "The learned potential PET-MAD relaxed 124 starts, and then 96 changes to the lowest. Some were set aside, as two spectators came within bonding distance (68 starts); it broke up (6 starts); one of the slab's atoms left its site (2 starts). Another learned potential relaxed the lowest again. DFT relaxed 3 of the proposed structures.", "reaction": "Al(solid) + 3 CH4(g) + HF(g) → Al(CH3)3F* + 2 H2(g)", "its_energy_eV": {"covered": {"rev-vdW-DF2": -1.8, "r²SCAN+rVV10": -2.06, "optB88-vdW": -2.19, "RPBE": -0.73, "range": "1.46 eV, 86% of their mean size (0.39 eV without RPBE)", "signs": "agree"}, "clean": {"rev-vdW-DF2": -0.81, "r²SCAN+rVV10": -0.79, "optB88-vdW": -1.22, "RPBE": 0.21}}, "rise_from_the_clean_face_eV": {"rev-vdW-DF2": -0.99, "r²SCAN+rVV10": -1.27, "optB88-vdW": -0.97, "RPBE": -0.94, "range": "0.33 eV, 32% of their mean size (0.30 eV without RPBE)", "signs": "agree"}, "in_rev-vdW-DF2": {"bonded": "C to 1 Al; F to 1 Al", "bonded_on_the_clean_face": "F to 1 Al", "bonds_to_the_slab_Å": {"C2–Al(s)": [2.04], "F14–Al(s)": [1.84]}, "own_bonds_Å": {"Al1–C2": 2.41, "Al1–C6": 1.95, "Al1–C10": 1.95, "Al1–F14": 1.82}, "bader_charge_e": "not given, as its basins were doubtful", "work_function_eV": {"the_layer_alone": 4.23, "with_it": 3.83}, "to_the_nearest_spectators_Å": ["F14–C(l) 3.15", "F14–C(l) 3.21", "C2–C(l) 3.22"], "structure_Å": "Al1 0.00 0.00 2.56; C2 1.96 0.14 1.17; H3 1.24 0.98 1.17; H4 2.82 0.36 1.81; H5 1.58 -0.88 1.38; C6 0.33 -1.45 3.82; H7 1.11 -1.18 4.54; H8 0.64 -2.37 3.31; H9 -0.58 -1.68 4.40; C10 -0.64 1.81 2.87; H11 -1.61 1.80 3.40; H12 -0.81 2.35 1.92; H13 0.05 2.41 3.48; F14 -0.89 -0.67 1.12; Al(s) 2.20 0.02 -0.85; Al(s) -0.66 -1.08 -0.66; C(l) 0.04 -3.01 -0.78; C(l) -2.44 -1.38 -1.60; C(l) 0.33 0.39 -1.60"}, "doubts": ["Some of these results are doubtful; see the notes after them."], "notes_on_the_results": {"doubts": ["Al(CH3)3F*, with the layer, moves an atom of the slab by about 1.59 Å, so it doesn't simply lie on the face as that was cut."]}, "run_times": ["a search for a fragment's layers with the learned potential PET-MAD (102 atoms): 2,537 s on 16 vCPUs (AMD EPYC).", "anneals by molecular dynamics, and relaxations with a learned potential, and not DFT (96 atoms): 113 s on one shared H100.", "relaxations with a learned potential, and not DFT, 2 runs (96 to 110 atoms): 2 s each on one shared H100.", "rev-vdW-DF2 relaxation of a slab in our DFT code, 8 runs (96 to 110 atoms): 86 to 907 s each on 16 vCPUs (AMD EPYC, Intel Xeon).", "rev-vdW-DF2 single point on a slab in our DFT code, with a search for lower electronic states, 6 runs (96 to 110 atoms): 50 to 918 s each on 16 vCPUs (AMD EPYC, Intel Xeon).", "a search for a fragment's poses with the learned potential PET-MAD (98 atoms): 1,341 s on 16 vCPUs (Intel Xeon).", "a search for a fragment's poses among spectators with the learned potential PET-MAD (110 atoms): 1,141 s on 16 vCPUs (AMD EPYC).", "r²SCAN+rVV10 single point on a slab in our DFT code, with a search for lower electronic states, 3 runs (96 to 110 atoms): 170 to 356 s each on 16 vCPUs (AMD EPYC, Intel Xeon).", "optB88-vdW single point on a slab in our DFT code, with a search for lower electronic states, 3 runs (96 to 110 atoms): 113 to 203 s each on 16 vCPUs (Intel Xeon).", "RPBE single point on a slab in our DFT code, with a search for lower electronic states, 3 runs (96 to 110 atoms): 43 to 91 s each on 16 vCPUs (AMD EPYC, Intel Xeon).", "rev-vdW-DF2 force constants of an adsorbate by finite differences in our DFT code, 3 runs (110 atoms): 726 to 1,058 s each on 16 vCPUs (Intel Xeon)."]}